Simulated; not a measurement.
{"material": "amorphous Ti₃₈Ba₃₁Nb₃₁ oxide", "nominal_atomic_percent": {"Ba": 10.9, "Nb": 10.9, "O": 64.85, "Ti": 13.36}, "how_its_cells_were_made": "The learned potential PET-MAD-S 1.6 cooled 6 melts of about 100 atoms (starting temperature 3700 to 4400 K) at 81 to 96 K/ps, with its pressure corrected to DFT's, to 45% of their starting temperature, and then to 300 K in a few ps. VASP, in r²SCAN+rVV10 without spin, then relaxed each glass's atoms and volume at 0 K. Springs kept the hot anions from pairing. So fast a quench leaves more disorder than a real glass has, and the composition may really crystallise or unmix.", "cell": "Number 1 of 6. One cell's values scatter about the glass's.", "atoms_in_the_cell": {"Ba": 11, "Nb": 10, "O": 62, "Ti": 13}, "structure": {"method": "A learned potential's quench, last relaxed in r²SCAN+rVV10 by our DFT code.", "cubic_cell_side_angstrom": 11.343, "positions_angstrom": {"Ba": [[8.33, 2.58, 10.91], [2.7, 2.94, 6.29], [5.28, 11.28, 0.61], [10.09, 5.07, 1.31], [6.14, 5.51, 3.94], [2.15, 10.22, 7.67], [1.36, 2.25, 10.8], [6.47, 1.02, 7.36], [2.26, 7.58, 3.94], [3.92, 6.79, 11.17], [10.18, 6.15, 5.39]], "Nb": [[4.59, 3.16, 9.74], [2.02, 6.42, 7.48], [3.07, 3.9, 2.12], [1.9, 11.04, 1.83], [11.0, 10.96, 4.97], [4.68, 10.8, 4.53], [8.66, 3.02, 4.18], [10.45, 1.38, 7.32], [8.27, 6.36, 9.12], [7.76, 8.18, 1.98]], "O": [[6.62, 10.65, 9.51], [3.18, 2.21, 9.02], [7.27, 9.52, 0.63], [3.51, 5.68, 2.21], [0.18, 3.0, 7.54], [5.74, 0.38, 3.18], [10.51, 2.22, 1.32], [8.37, 7.46, 3.8], [9.05, 10.48, 4.73], [6.98, 5.81, 7.88], [1.26, 9.2, 1.95], [10.58, 3.42, 3.85], [0.19, 11.29, 0.51], [0.32, 7.95, 7.41], [5.1, 5.0, 9.81], [1.16, 4.05, 2.07], [8.24, 4.4, 5.24], [8.98, 1.77, 8.31], [6.38, 7.04, 1.78], [3.31, 10.69, 3.04], [9.37, 10.02, 9.12], [8.55, 0.9, 2.58], [10.58, 3.74, 10.29], [3.7, 3.41, 0.3], [9.8, 1.6, 5.6], [8.01, 3.73, 2.61], [3.82, 3.37, 3.67], [5.26, 3.44, 7.8], [11.33, 0.44, 3.13], [9.26, 7.5, 1.03], [4.85, 9.67, 7.5], [7.33, 1.76, 4.84], [7.17, 9.56, 3.25], [0.45, 7.13, 0.2], [9.43, 5.2, 7.96], [7.29, 8.13, 9.54], [2.22, 7.56, 9.26], [9.0, 8.32, 6.47], [8.18, 5.33, 10.56], [4.53, 9.16, 10.46], [0.43, 9.4, 9.77], [1.34, 5.6, 5.96], [4.31, 8.97, 4.84], [2.78, 11.19, 0.29], [0.18, 0.69, 9.05], [2.85, 7.88, 6.57], [5.9, 1.99, 10.25], [0.63, 5.71, 8.86], [4.74, 6.0, 6.12], [0.89, 0.72, 5.93], [4.96, 7.31, 8.34], [6.49, 10.59, 5.39], [0.56, 9.44, 4.86], [9.88, 7.51, 9.21], [1.97, 1.7, 2.12], [11.21, 6.98, 2.94], [9.11, 11.32, 11.2], [3.15, 5.08, 8.05], [6.49, 7.89, 5.71], [4.0, 0.56, 5.8], [9.87, 9.68, 2.08], [10.49, 10.66, 6.99]], "Ti": [[0.25, 2.4, 2.67], [0.48, 7.51, 9.77], [9.91, 0.05, 1.62], [7.83, 8.84, 4.96], [5.21, 5.34, 7.83], [10.82, 4.32, 8.65], [10.15, 8.89, 7.7], [11.05, 8.15, 1.67], [4.8, 7.96, 6.48], [5.52, 8.97, 9.07], [10.79, 10.85, 10.16], [7.94, 9.8, 10.29], [7.47, 0.16, 3.91]]}}, "density": {"method": "The volume that VASP's r²SCAN+rVV10 gave after the learned potential's quench.", "known_error": "It was 4% from the measured density (root mean square) in 45 oxide glasses and dense films.", "g_per_cm3": 4.61}, "thermal_conductivity": {"method": "Calculated by the harmonic theory of Allen and Feldman, in r²SCAN+rVV10 without spin, by our plane-wave PAW DFT code. That relaxed the cell's atoms again at its volume, to 0.003 eV/Å, and found its force constants by perturbation theory, at 500 eV and Γ. They were interpolated to 4×4×4 wavevectors, with the long-ranged forces of the Born charges. A mode's diffusivity sums its couplings to the others by the heat flux, and we gave that sum's delta function a Gaussian's standard deviation of 1 meV, which is four spacings of the lower half of the modes. The modes have Bose–Einstein statistics, and the structure is frozen at every temperature. Anharmonicity, the long free paths of sound waves, any electrons' heat and a film's interfaces are left out.", "known_error": "It usually reads low, and it failed its check on films. For about 55 bulk oxide glasses at room temperature, it gave a median 0.8 of the measured value, and 0.65 to 1.1 for eight in ten. About a quarter of those were measured as diffusivities, which we multiplied by our own heat capacities. For 19 oxide and nitride films the median was 0.8 too, but that range was 0.5 to 1.6, and it predicted the changes between one laboratory's films no better than assuming none. In–Zn and In–Ga–Zn oxides read 0.45 to 0.75, and no oxide of Hf or Zr could be checked. Other temperatures are nearly unchecked, and the cold values can be much lower still, as Si₃N₄'s was at 100 K.", "at_300_k_w_per_m_k": 0.58, "along_x_y_and_z_at_300_k_w_per_m_k": [0.605, 0.536, 0.6], "by_temperature_w_per_m_k": {"100 K": 0.301, "150 K": 0.406, "200 K": 0.482, "250 K": 0.539, "300 K": 0.58, "400 K": 0.634, "500 K": 0.666, "600 K": 0.685}}, "dielectric_response": {"method": "Perturbation theory in r²SCAN+rVV10 by our DFT code, on a shifted 2×2×2 mesh, with the ions' part from the harmonic modes at Γ. One soft mode can dominate that part in a cell.", "known_error": "These weren't themselves checked against measurements. In 356 oxide cells both constants were a median 2% above those of a method in VASP, whose static constant erred by about 25% against measured oxides. That one was 1.6 to 1.8 times too high for five of nine films with much La or Zr, and only 0.4 to 0.6 of the four highest measured constants, those of Nb₂O₅, SrTa₂O₆, LaLuO₃ and a bismuth borate.", "electronic_dielectric_constant": 4.02, "static_dielectric_constant": 18.3, "mean_born_charges_e": {"Ba": 2.88, "Nb": 5.28, "O": -2.31, "Ti": 4.53}}, "run_times": ["r²SCAN+rVV10 relaxation, perturbation theory with a field and Allen–Feldman sums in our DFT code (96 atoms): 572 s on 16 vCPUs (AMD EPYC)."]}